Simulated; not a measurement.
{"formula": "Ti3Zn2Al2", "space_group": "Immm", "property": "magnetic moments under pressure", "method": {"name": "r²SCAN, from cells of slightly less and more volume with the shape and atoms relaxed, at 0 K", "program": "dft", "known_error": "In our tests of r²SCAN on three strongly magnetic metals, the net moment's fall with pressure was within 12% of the measured one in two of them, but three times too small in YFe₂, and in 29 crystals whose d ln m/d ln V was 1 or more, another meta-GGA found no magnetic order in half, and typically differed by a factor of two in the rest."}, "caution": "The crystal's structure or ground state is in some doubt; see the notes after the results.", "values": {"log_moment_slope_with_log_volume": 6.57, "hydrostatic_bulk_modulus_GPa": 113}, "structure": {"cell": {"a": 2.969, "b": 4.165, "c": 17.877}, "sites": [["Ti", "2a", 0, 0, 0], ["Ti", "4j", 0.5, 0, 0.2945], ["Zn", "4i", 0, 0, 0.4328], ["Al", "4j", 0.5, 0, 0.1416]], "relaxed_in": "r²SCAN", "starting_structure": "a calculated one from the Alexandria database"}, "ground_state": {"method": "r²SCAN", "program": "dft", "energy_above_hull_meV_per_atom": 46, "magnetic_order": "antiferromagnetic"}, "notes_on_the_results": {"notes": ["With 2% less and more volume (steps of 0.02 in ln V), and the shape and atoms relaxed, in the same magnetic order, the pressure changes by +2.34 and −2.18 GPa, which is a bulk modulus of 113 GPa. Each 1% of volume changes a by 0.37%, b by 0.34% and c by 0.28%.", "The integral of the spin density's size, which is 0.27 μB per atom, changes by −14.54% when squeezed and by +11.74% when stretched, so d ln m/d ln V is 6.57.", "The remaining notes are on the crystal's structure and ground state.", "Another structure of this formula, one from Alexandria in space group Cmmm, lies 33 meV per atom below the crystal.", "Only some starts reach its moments, and DFT often gives such a metal moments that the real one lacks, so this one's may not be real.", "In its magnetic order, a distortion strains the crystal by up to 1.3% and shifts atoms by up to 0.08 Å, which is averaged out in the structure that is given."]}, "run_times": {"this_property": ["r²SCAN relaxation in a fixed cell, 9 runs (14 atoms, 450 k-points, spin-polarised): from 49 s (2 steps) to 76 s (4 steps) on 16 vCPUs (Intel Xeon), summing to 8.8 min."]}}